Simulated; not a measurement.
{"formula": "Y8SnGe5", "space_group": "I-4", "property": "plasma frequency and Fermi velocity", "method": {"name": "r²SCAN", "program": "The DFT code and BoltzTraP2 26.3.1", "known_error": "In our tests on 28 metals, its plasma frequencies missed the measured ones by 13% in the median and were mostly too high, most of all in the magnets Fe and FeSn, at 1.7 and 2.6 times the measured."}, "notes": ["BoltzTraP2 interpolated the bands from 657 irreducible k-points. The sums over the Fermi surface are at 300 K, without spin–orbit coupling. The plasma frequency is Drude's, unscreened. All electrons are taken to have one mean free path λ, which isn't calculated. Correlations that make electrons heavier are left out."], "caution": "Some of these results are doubtful; see the notes after them.", "structure": {"cell": {"a": 8.949, "c": 8.886}, "sites": [["Y", "8g", 0.0632, 0.1875, 0.3127], ["Y", "8g", 0.0682, 0.3235, 0.9379], ["Sn", "2a", 0, 0, 0], ["Ge", "2c", 0, 0.5, 0.25], ["Ge", "8g", 0.1263, 0.2508, 0.6254]], "relaxed_in": "r²SCAN", "starting_structure": "a calculated one from the Alexandria database"}, "values": {"plasma_frequency_eV": 0.65, "rms_fermi_velocity_1e5_m_per_s": 2.68, "resistivity_times_mean_free_path_1e-16_ohm_m2": 440, "lowest_plasma_frequency_eV": 0.63, "highest_plasma_frequency_eV": 0.69, "resistivity_times_mean_free_path_along_best_axis_1e-16_ohm_m2": 402, "resistivity_times_mean_free_path_along_worst_axis_1e-16_ohm_m2": 462}, "ground_state": {"method": "r²SCAN", "program": "dft", "energy_above_hull_meV_per_atom": 12, "magnetic_order": "none"}, "notes_on_the_results": {"notes": ["The plasma frequency is 0.63 eV in the ab plane and 0.69 along c, with a root mean square of 0.65. On their own k-mesh, these sums have 0.057 states per eV and atom at the Fermi level.", "The resistivity times λ is 462 × 10⁻¹⁶ Ω m² in the ab plane and 402 along c, with a harmonic mean of 440.", "In this method it has few carriers, whose number rests on a slight overlap of the bands, so these figures are only rough."]}, "run_times": {"this_property": ["r²SCAN single point with band energies, 7 runs (14 atoms, 5×5×5 k-mesh): from 12 s (bands at 36 k-points) to 65 s (bands at 657 k-points) on 16 vCPUs (AMD EPYC), summing to 4.5 min.", "BoltzTraP2, band interpolation and Boltzmann transport, 4 runs (14 atoms, 9 bands): from 2 s (87 irreducible k-points) to 4 s (657 irreducible k-points) on 4 vCPUs (AMD EPYC), summing to 12 s.", "Together these used 73 vCPU-minutes."]}}